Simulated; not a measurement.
{"formula": "Na2BaCd2Sn2", "space_group": "R-3m", "property": "relaxed structure and formation energy", "method": {"name": "r²SCAN", "program": "dft", "known_error": "On alloys and other crystals with few anions or none in our tests, it missed measured formation enthalpies by 0.05 eV per atom and volumes by 1.5% on average. Its competing phases and elements may have used any of our builds. Put on one zero, their energies agreed within 0.13 meV per atom in nine of ten, but about one magnetic run in fifty ended in another state."}, "notes": ["A learned potential took the relaxation's first steps, and DFT finished it. No distortion of lower symmetry was looked for, except any that an order of spins or orbitals brings, so the crystal may be unstable against one.", "The values with spin–orbit coupling rest on a further run, with no atom moved. All the others leave it out.", "The hull is built from a list of measured and predicted phases of these elements, in the same method. Most of those were relaxed by a learned potential and then loosely by DFT, which in a few left the potential's cell as it was.", "The states at the Fermi level are averaged over about 0.1 eV.", "The formation energy is relative to bcc Na, bcc Ba, hcp Cd and grey Sn.", "Our list of phases has no other structure of this formula, so none was compared.", "r²SCAN puts grey tin, the reference for Sn, about 0.1 eV per atom too far below white tin, the metal (against the real difference in Mehl et al., arXiv:2010.07168). So a metal's formation energy can be about 0.1 eV too high for each Sn atom, as our fit to measured intermetallics also finds, with a wide scatter. That changes its energy above the hull only where elemental Sn is a competing phase."], "values": {"formation_energy_eV_per_atom": -0.456, "energy_above_hull_meV_per_atom": 0, "cohesive_energy_eV_per_atom": 2.29, "band_gap_eV": 0.0, "states_at_fermi_level_per_eV_per_atom": 0.12, "unenhanced_sommerfeld_coefficient_mJ_per_K2_per_mol_of_atoms": 0.28, "density_g_per_cm3": 5.1, "volume_Å3_per_atom": 30.05, "magnetic_order": "none", "formation_energy_with_spin_orbit_eV_per_atom": -0.457, "band_gap_with_spin_orbit_eV": 0.0, "states_at_fermi_level_with_spin_orbit_per_eV_per_atom": 0.12, "dimensions_of_bonding": 3, "is_polar": false, "nearest_neighbours_Å": {"Cd–Sn": 2.87, "Na–Cd": 3.27, "Ba–Sn": 3.72}, "neighbours": {"Na": "3 Cd at 3.27 Å, 3 Na at 3.31 Å, 4 Sn (3 at 3.35 and 1 at 3.39 Å) and 1 Ba at 4.10 Å", "Ba": "6 Sn at 3.72 Å, 6 Cd at 3.82 Å and 2 Na at 4.10 Å", "Cd": "3 Sn at 2.87 Å, 3 Na at 3.27 Å and 3 Ba at 3.82 Å", "Sn": "3 Cd at 2.87 Å, 4 Na (3 at 3.35 and 1 at 3.39 Å) and 3 Ba at 3.72 Å"}, "lowest_mixture_of_other_formulas": [{"formula": "Na2CdSn", "space_group": "P6_3/mmc", "share_of_atoms": 0.571, "formation_energy_eV_per_atom": -0.28, "structure_is_from": "the Materials Project"}, {"formula": "BaCdSn", "space_group": "P6_3/mmc", "share_of_atoms": 0.429, "formation_energy_eV_per_atom": -0.667, "structure_is_by_analogy": true}], "energy_above_that_mixture_meV_per_atom": -10}, "structure": {"cell": {"a": 4.963, "c": 29.575}, "sites": [["Na", "6c", 0, 0, 0.1387], ["Ba", "3a", 0, 0, 0], ["Cd", "6c", 0, 0, 0.4188], ["Sn", "6c", 0, 0, 0.2534]], "relaxed_in": "r²SCAN", "before_relaxation": {"source": "a calculated one from the Alexandria database", "space_group": "R-3m", "cell": {"a": 5.008, "c": 29.473}, "sites": [["Na", "6c", 0, 0, 0.1395], ["Ba", "3a", 0, 0, 0], ["Cd", "6c", 0, 0, 0.4195], ["Sn", "6c", 0, 0, 0.2547]]}}, "notes_on_the_results": {"notes": ["No moments survive from a start with parallel spins.", "It has no gap, as the valence and conduction bands overlap, by at least 0.42 eV.", "With spin–orbit coupling it has no gap, as the valence and conduction bands overlap by at least 0.58 eV. Without it there is none, as they overlap by at least 0.42 eV. The two overlaps come from different k-points, so a change in them needn't all be the coupling's."]}, "run_times": {"relaxation_and_ground_state": ["The learned potential PET-MAD, first guess at the structure, which DFT may not use (7 atoms): 9 s on 4 vCPUs (AMD EPYC).", "r²SCAN single point, 4 runs (7 atoms): from 6 s (49 k-points, spin-polarised) to 14 s (400 k-points) on 4 vCPUs (Intel Xeon), summing to 35 s.", "r²SCAN relaxation (7 atoms, 242 k-points, 6 steps): 16 s on 16 vCPUs (Intel Xeon).", "r²SCAN single point with band energies, 2 runs (7 atoms, 256 k-points): 6 s (bands at 150 k-points) and 17 s (bands at 438 k-points) on 16 vCPUs (Intel Xeon).", "r²SCAN single point with band energies, 2 runs (7 atoms, 256 k-points): 13 s (bands at 6 k-points) and 18 s (bands at 20 k-points) on 4 vCPUs (Intel Xeon).", "r²SCAN single point with density of states (7 atoms, 100 k-points, 800-point k-mesh for the density of states): 21 s on 4 vCPUs (Intel Xeon).", "r²SCAN+SOC single point with density of states (7 atoms, 100 k-points, 800-point k-mesh for the density of states): 25 s on 16 vCPUs (Intel Xeon).", "r²SCAN+SOC single point with band energies (7 atoms, 100 k-points, bands at 10 k-points): 12 s on 16 vCPUs (Intel Xeon).", "Together these used 27 vCPU-minutes."]}}